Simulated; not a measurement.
{"formula": "HfZrTiNi3PdAs4", "space_group": "Pm", "property": "electric field gradients and quadrupole couplings", "method": {"name": "r²SCAN", "program": "our DFT code", "known_error": "In our tests on 74 crystals, 83 quadrupole couplings of various elements lay typically 10% from the measured ones, and within 25% four times in five, though small ones can be far off."}, "notes": ["The gradients are for atoms at rest. Vzz is the tensor's principal value of largest size. A coupling is the size of eQVzz/h, for the isotope's tabulated quadrupole moment Q (Stone, IAEA, INDC(NDS)-0833, 2021). A site's number counts its element's sites in the structure's order.", "Spin–orbit coupling is left out, which can move the gradients at and beside Hf. In our tests it moved some heavy elements' by next to nothing, and Bi's in Bi₂Se₃ by over half."], "caution": "Some of these results are doubtful; see the notes after them.", "structure": {"cell": {"a": 6.347, "b": 3.772, "c": 7.304, "beta": 90.68}, "sites": [["Hf", "1a", 0, 0, 0], ["Zr", "1b", 0.0675, 0.5, 0.3739], ["Ti", "1a", 0.5098, 0, 0.8649], ["Ni", "1a", 0.4009, 0, 0.2408], ["Ni", "1a", 0.905, 0, 0.6259], ["Ni", "1b", 0.6904, 0.5, 0.1206], ["Pd", "1b", 0.1746, 0.5, 0.7474], ["As", "1a", 0.3257, 0, 0.5543], ["As", "1a", 0.7647, 0, 0.3154], ["As", "1b", 0.313, 0.5, 0.068], ["As", "1b", 0.7677, 0.5, 0.7886]], "relaxed_in": "r²SCAN", "starting_structure": "a calculated one from the Open Quantum Materials Database"}, "values": {"sites": {"Hf": {"Vzz_1e21_V_per_m2": -10.3, "asymmetry": 0.15, "isotope": "177Hf", "quadrupole_coupling_size_MHz": 841, "highest_NQR_line_MHz": 180}, "Zr": {"Vzz_1e21_V_per_m2": -6.43, "asymmetry": 0.75, "isotope": "91Zr", "quadrupole_coupling_size_MHz": 27.4, "highest_NQR_line_MHz": 7.54}, "Ti": {"Vzz_1e21_V_per_m2": -1.79, "asymmetry": 0.68, "isotope": "49Ti", "quadrupole_coupling_size_MHz": 10.7, "highest_NQR_line_MHz": 2.17}, "Ni1": {"Vzz_1e21_V_per_m2": 1.46, "asymmetry": 0.03, "isotope": "61Ni", "quadrupole_coupling_size_MHz": 5.74, "highest_NQR_line_MHz": 2.87}, "Ni2": {"Vzz_1e21_V_per_m2": -1.51, "asymmetry": 0.56, "isotope": "61Ni", "quadrupole_coupling_size_MHz": 5.9, "highest_NQR_line_MHz": 3.1}, "Ni3": {"Vzz_1e21_V_per_m2": 1.72, "asymmetry": 0.95, "isotope": "61Ni", "quadrupole_coupling_size_MHz": 6.73, "highest_NQR_line_MHz": 3.84}, "Pd": {"Vzz_1e21_V_per_m2": null}, "As1": {"Vzz_1e21_V_per_m2": 15.2, "asymmetry": 0.81, "Vzz_axis": "at 46° to its shortest bond (to Ni)", "isotope": "75As", "quadrupole_coupling_size_MHz": 115, "highest_NQR_line_MHz": 63.2}, "As2": {"Vzz_1e21_V_per_m2": 1.97, "asymmetry": 0.12, "Vzz_axis": "at 86° to its shortest bond (to Ni)", "isotope": "75As", "quadrupole_coupling_size_MHz": 14.8, "highest_NQR_line_MHz": 7.43}, "As3": {"Vzz_1e21_V_per_m2": 3.88, "asymmetry": 0.34, "Vzz_axis": "at 55° to its shortest bond (to Ni)", "isotope": "75As", "quadrupole_coupling_size_MHz": 29.2, "highest_NQR_line_MHz": 14.9}, "As4": {"Vzz_1e21_V_per_m2": 9.53, "asymmetry": 0.5, "Vzz_axis": "towards a neighbouring Ni", "isotope": "75As", "quadrupole_coupling_size_MHz": 71.7, "highest_NQR_line_MHz": 37.3}}}, "ground_state": {"method": "r²SCAN", "program": "our DFT code", "energy_above_hull_meV_per_atom": 37, "magnetic_order": "none"}, "notes_on_the_results": {"notes": ["In 10²¹ V/m², Vzz comes out as +2.41 (asymmetry 0.24) at Pd. That isn't given as a value, since it's what is left of large parts that cancel, on which our codes have disagreed.", "By Löwdin's projections, As1's p orbital along the axis of Vzz holds 1.17 electrons, and the two across it 1.32 each on average; As3's p orbital along the axis of Vzz holds 1.31 electrons, and the two across it 1.33 each on average; As4's p orbital along the axis of Vzz holds 1.24 electrons, and the two across it 1.32 each on average. These counts move charge from anions to cations, so they compare only between sites with like neighbours, and to about 0.03 electron. In our tests an imbalance of under 0.2 electron followed the gradient poorly.", "The gradient at Ni1, Ni2 and Ni3 is less sure than the known error says. In our repeats of gradients over 0.3 × 10²¹ V/m² that passed our other checks, our DFT code's and VASP's sizes differed by over a quarter at 17 of 48 sites of Ni and 12 of 44 of Ir, against 4% of all others.", "At Hf, Zr, Ti, Ni1, Ni2 and Ni3, a coarser mesh of k-points may change the gradient by up to a quarter, or by 0.04 × 10²¹ V/m² where it is small.", "Where the asymmetry is near 1, Vzz's sign and axis say little.", "The remaining notes are on the crystal's structure and ground state.", "The ground state's bands, in r²SCAN, touch or overlap only slightly, and that functional can close a real gap."]}, "run_times": {"this_property": ["Our DFT code, r²SCAN single point with electric field gradients, 2 runs (11 atoms): 50 s (500 k-points) and 61 s (1,008 k-points) on 16 vCPUs (Intel Xeon).", "Our DFT code, r²SCAN single point (11 atoms, 500 k-points): 75 s on 16 vCPUs (Intel Xeon).", "Together these used 50 vCPU-minutes."]}}